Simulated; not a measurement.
{"formula": "Ba6Bi2AsS", "space_group": "P2_1/c", "property": "magnetic ground state among collinear orders", "method": {"name": "r²SCAN+rVV10", "program": "dft", "known_error": "On metals with no moment on V to Ni or in an f shell in our tests, it told rightly whether a magnet has a net moment or is an antiferromagnet in 4 of 7, gave moments to 7 of 18 that have no magnetic order, and made weak magnets' moments several times too large. Its competing phases and elements may have used any of our builds. Put on one zero, their energies agreed within 0.13 meV per atom in nine of ten, but about one magnetic run in fifty ended in another state."}, "notes": ["The moments are spins alone, and a site's is that within a sphere whose radius is about 0.4 of its atom's shortest bond.", "A label such as Ba1 counts that element's sites, in the structure's order.", "The values with spin–orbit coupling rest on a further run, with no atom moved and the spins started along c. All the others leave it out.", "The polarisation is averaged over about 0.1 eV."], "caution": "Some of these results are doubtful; see the notes after them.", "values": {"magnetic_order": "ferromagnetic", "kind_of_order_is_decided_in_this_method": false, "net_moment_μB_per_formula_unit": 0.99, "magnetisation_T": 0.027, "site_moments_μB": {"Ba1": 0.04}, "spin_polarisation_at_fermi_level_percent": 93, "with_spin_orbit": {"net_spin_moment_μB_per_formula_unit": 0.96}, "without_it_on_the_same_k_points": {"net_spin_moment_μB_per_formula_unit": 0.96}, "list_of_orders": [{"order": "parallel spins", "energy_meV_per_magnetic_atom": 0}, {"order": "no moments", "energy_meV_per_magnetic_atom": 11.6}]}, "structure": {"cell": {"a": 7.928, "b": 9.132, "c": 14.182, "beta": 123.72}, "sites": [["Ba", "4e", 0.1273, 0.0446, 0.2522], ["Ba", "4e", 0.2386, 0.6906, 0.0607], ["Ba", "4e", 0.3895, 0.1896, 0.0631], ["Bi", "4e", 0.2949, 0.0968, 0.7483], ["As", "2a", 0, 0, 0], ["S", "2d", 0.5, 0, 0.5]], "relaxed_in": "r²SCAN+rVV10", "starting_structure": "a calculated one from the Alexandria database"}, "ground_state": {"method": "r²SCAN+rVV10", "program": "dft", "energy_above_hull_meV_per_atom": 74}, "notes_on_the_results": {"notes": ["By their coarse meshes of k-points, the list's energies can be several meV off.", "The magnetic order is undecided, since a rougher run with opposed spins, which are slight within the atomic spheres, ended near or below parallel spins and wasn't followed up. The values are for the lowest of the other states. DFT often gives a metal weak moments that the real one lacks, so this one's may not be real.", "No state is clearly lower than this one, of those found from nine collinear starts. The list's distances and energies, per Ba, are from rougher runs with fewer k-points, on the structure relaxed from parallel spins. With the two compared states relaxed and with the full k-points, the best other state lies 10.6 meV per Ba higher. Most of the moment lies outside the spheres of the atoms that count as magnetic, so these energies aren't couplings between those atoms' spins. One rougher run, whose opposed spins are slight within the atomic spheres, ended 3.8 meV per Ba above parallel spins, and isn't counted among the other states. So parallel spins may lead by less or not at all.", "It isn't a half-metal: the minority spin has a gap of 1.09 eV, but the Fermi level lies 0.21 eV above it."]}}